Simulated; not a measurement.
{"formula": "Bi2Se3", "space_group": "C2/m", "property": "spin–orbit splittings at the band edges", "method": {"name": "r²SCAN with spin–orbit coupling", "program": "dft", "known_error": "In our tests on 11 semiconductors with no atom heavier than tellurium, r²SCAN's split-off energies were typically 5% under the measured ones (in Carrier and Wei, arXiv:cond-mat/0403409), while its gaps are usually too narrow, and its spin splittings have had only one test against measurement (Sakano et al., arXiv:1205.3005)."}, "notes": ["The bands, and so the gap, were made self-consistent with spin–orbit coupling, with no atom moved.", "The crystal has an inversion, which with time reversal keeps every level twofold, so no band's spins are split.", "Coordinates of k are in the reciprocal axes of the conventional cell.", "The remaining notes are on the crystal's structure and ground state.", "The ground state's two gaps alone don't show whether spin–orbit coupling has inverted the bands.", "Without spin–orbit coupling, the gap in r²SCAN+rVV10 of a compound of Pb, Bi or Po can be far wider than the real one, as it is in PbTe and Bi₂Te₃.", "With spin–orbit coupling a gap in r²SCAN+rVV10 is usually too narrow, unless the bands are inverted, so it needn't be nearer the real one than the gap without."], "caution": "Some of these results are doubtful; see the notes after them.", "values": {"r²SCAN_gap_without_the_coupling_eV": 0.63, "r²SCAN_gap_with_the_coupling_eV": 0.39, "valence_top_at": "near k = (0.47, 0, −0.08)", "conduction_bottom_at": "near k = (0.07, 0, 0.17)", "valence_spin_splitting_meV": 0, "valence_spin_splitting_coefficient_α_eV_Å": 0, "conduction_spin_splitting_meV": 0, "conduction_spin_splitting_coefficient_α_eV_Å": 0}, "measured": ["Measured on Bi2Se3 (tetradymite, R-3m): band gap 0.27 eV (298 K).", "Measured on Bi2Se3 (trigonal layered, R-3m): band gap 0.2 eV (optical measurement)."], "structure": {"cell": {"a": 14.923, "b": 4.044, "c": 9.558, "beta": 93.79}, "sites": [["Bi", "4i", 0.0216, 0, 0.2916], ["Bi", "4i", 0.2331, 0, 0.6989], ["Se", "4i", 0.1705, 0, 0.1391], ["Se", "4i", 0.3597, 0, 0.5049], ["Se", "4i", 0.4323, 0, 0.1439]], "relaxed_in": "r²SCAN+rVV10", "starting_structure": "a calculated one from the Materials Cloud three-dimensional crystals database, as copied in the data set Massive Atomic Diversity"}, "ground_state": {"method": "r²SCAN+rVV10", "program": "dft", "energy_above_hull_meV_per_atom": 61, "magnetic_order": "none"}, "notes_on_the_results": {"notes": ["In so narrow a gap the coupling may have inverted the bands, which this calculation doesn't check.", "Without the coupling, neither edge is a threefold level that lies clear of the other bands, so no split-off energy is given.", "The remaining notes are on the crystal's structure and ground state.", "The crystal lies 61 meV per atom above another structure of this formula, a measured one (COD 9011965) in space group R-3m."]}, "run_times": {"this_property": ["r²SCAN single point, 2 runs (10 atoms): 9 s (40 k-points) and 19 s (144 k-points) on 4 vCPUs (AMD EPYC).", "r²SCAN single point with band energies (10 atoms, 96 k-points, bands at 140 k-points): 14 s on 16 vCPUs (AMD EPYC).", "r²SCAN single point with band energies, 4 runs (10 atoms, 96 k-points): from 15 s (bands at 10 k-points) to 21 s (bands at 34 k-points) on 4 vCPUs (AMD EPYC), summing to 73 s.", "r²SCAN+SOC single point with band energies (10 atoms, 60 k-points, with a search for the band edges over many further k-points): 6.0 min on 16 vCPUs (AMD EPYC).", "Together these used 1.8 vCPU-hours."]}}